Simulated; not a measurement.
{"formula": "CaZnGe", "space_group": "P-6m2", "property": "relaxed structure and formation energy", "method": {"name": "r²SCAN", "program": "dft", "known_error": "On alloys and other crystals with few anions or none in our tests, it missed measured formation enthalpies by 0.05 eV per atom and volumes by 1.5% on average. Its competing phases and elements may have used one too. Put on one zero, their energies agreed within 0.13 meV per atom in nine of ten, but about one magnetic run in fifty ended in another state."}, "notes": ["A learned potential took the relaxation's first steps, and DFT finished it. No distortion of lower symmetry was looked for, except any that an order of spins or orbitals brings, so the crystal may be unstable against one.", "The hull is built from a list of measured and predicted phases of these elements, in the same method. Most of those were relaxed by a learned potential and then loosely by DFT, which in a few left the potential's cell as it was.", "The states at the Fermi level are averaged over about 0.1 eV.", "A label such as Ca1 counts that element's sites, in the structure's order.", "The formation energy is relative to fcc Ca, hcp Zn and diamond Ge."], "values": {"formation_energy_eV_per_atom": -0.605, "energy_above_hull_meV_per_atom": 19, "cohesive_energy_eV_per_atom": 3.08, "band_gap_eV": 0.0, "states_at_fermi_level_per_eV_per_atom": 0.27, "unenhanced_sommerfeld_coefficient_mJ_per_K2_per_mol_of_atoms": 0.65, "density_g_per_cm3": 4.52, "volume_Å3_per_atom": 21.82, "magnetic_order": "none", "dimensions_of_bonding": 3, "is_polar": false, "nearest_neighbours_Å": {"Zn–Ge": 2.44, "Ca–Ge": 3.2, "Ca–Zn": 3.22}, "neighbours": {"Ca1": "6 Zn at 3.23 Å and 6 Ge at 3.27 Å", "Ca2": "6 Ge (3 at 3.20 and 3 at 3.22 Å) and 6 Zn (3 at 3.22 and 3 at 3.24 Å)", "Zn1": "3 Ge at 2.44 Å and 6 Ca at 3.22 Å", "Zn2": "3 Ge at 2.44 Å and 6 Ca (3 at 3.23 and 3 at 3.24 Å)", "Ge1": "3 Zn at 2.44 Å and 6 Ca at 3.22 Å", "Ge2": "3 Zn at 2.44 Å and 6 Ca (3 at 3.20 and 3 at 3.27 Å)"}, "lowest_mixture_of_other_formulas": [{"formula": "Ca3Zn2Ge3", "space_group": "Cmcm", "share_of_atoms": 0.805, "formation_energy_eV_per_atom": -0.608, "structure_is_from": "Alexandria"}, {"formula": "Ca4Zn51", "space_group": "R-3", "share_of_atoms": 0.108, "formation_energy_eV_per_atom": -0.196, "structure_is_from": "the Materials Project"}, {"formula": "Ca3Zn4Ge4", "space_group": "Immm", "share_of_atoms": 0.087, "formation_energy_eV_per_atom": -0.498, "structure_is_from": "Alexandria"}], "energy_above_that_mixture_meV_per_atom": -51}, "structure": {"cell": {"a": 4.229, "c": 12.68}, "sites": [["Ca", "1a", 0, 0, 0], ["Ca", "2g", 0, 0, 0.3347], ["Zn", "1d", "1/3", "2/3", 0.5], ["Zn", "2i", "2/3", "1/3", 0.1663], ["Ge", "1f", "2/3", "1/3", 0.5], ["Ge", "2h", "1/3", "2/3", 0.1718]], "relaxed_in": "r²SCAN", "before_relaxation": {"source": "a calculated one from the Open Quantum Materials Database", "space_group": "P-6m2", "cell": {"a": 4.281, "c": 12.697}, "sites": [["Ca", "1a", 0, 0, 0], ["Ca", "2g", 0, 0, 0.3344], ["Zn", "1d", "1/3", "2/3", 0.5], ["Zn", "2i", "2/3", "1/3", 0.1566], ["Ge", "1f", "2/3", "1/3", 0.5], ["Ge", "2h", "1/3", "2/3", 0.1763]]}}, "notes_on_the_results": {"notes": ["The crystal lies 19 meV per atom above another structure of this formula, one from the Materials Project in space group P6_3/mmc. That structure has a formation energy of −0.624 eV per atom and 21.6 Å³ per atom, and is listed with 6 atoms in its primitive cell. On its own mesh of k-points, that structure's gap is zero in r²SCAN. The Materials Project or the COD lists a sample in that space group.", "No lower state came from starting with parallel spins.", "Its electrons could fill whole bands, but these overlap the next by at least 0.79 eV."]}, "run_times": {"relaxation_and_ground_state": ["r²SCAN single point, 5 runs (9 atoms): from 12 s (243 k-points, light settings) to 31 s (243 k-points, spin-polarised, light settings) on 4 vCPUs, summing to 1.7 min.", "r²SCAN relaxation (9 atoms, 243 k-points, 5 steps): 21 s on 4 vCPUs (Intel Xeon).", "r²SCAN single point with band energies (9 atoms, 243 k-points, bands at 128 k-points): 14 s on 16 vCPUs (AMD EPYC).", "Together these used 12 vCPU-minutes."]}}